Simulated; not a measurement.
{"formula": "Ti2CuN", "space_group": "Cmcm", "property": "relaxed structure and formation energy", "method": {"name": "r²SCAN", "program": "dft", "known_error": "On compounds other than oxides and halides in our tests, it missed measured formation enthalpies by 0.06 eV per atom and volumes by 1.6% on average. Its competing phases and elements may have used any of our builds. Put on one zero, their energies agreed within 0.13 meV per atom in nine of ten, but about one magnetic run in fifty ended in another state."}, "notes": ["A learned potential took the relaxation's first steps, and DFT finished it. No distortion of lower symmetry was looked for, except any that an order of spins or orbitals brings, so the crystal may be unstable against one.", "The hull is built from a list of measured and predicted phases of these elements, in the same method. Most of those were relaxed by a learned potential and then loosely by DFT, which in a few left the potential's cell as it was.", "In our tests the cohesive energies of 22 transition metals missed by 0.4 eV per atom on average, and a compound carries its elements' errors in proportion.", "The states at the Fermi level are averaged over about 0.1 eV.", "A label such as Ti1 counts that element's sites, in the structure's order.", "The formation energy is relative to ω-Ti (lower in r²SCAN than its usual form), fcc Cu and N₂ molecules.", "Our list of phases has no other structure of this formula, so none was compared."], "structure": {"cell": {"a": 2.963, "b": 15.601, "c": 4.159}, "sites": [["Ti", "4c", 0, 0.104, 0.25], ["Ti", "4c", 0, 0.2886, 0.25], ["Cu", "4c", 0, 0.4586, 0.25], ["N", "4c", 0, 0.6967, 0.25]], "relaxed_in": "r²SCAN", "before_relaxation": {"source": "a calculated one from the Alexandria database", "space_group": "Cmcm", "cell": {"a": 2.972, "b": 15.733, "c": 4.185}, "sites": [["Ti", "4c", 0, 0.1046, 0.25], ["Ti", "4c", 0, 0.2881, 0.25], ["Cu", "4c", 0, 0.4582, 0.25], ["N", "4c", 0, 0.6966, 0.25]]}}, "values": {"formation_energy_eV_per_atom": -1.094, "energy_above_hull_meV_per_atom": 5, "cohesive_energy_eV_per_atom": 5.61, "band_gap_eV": 0.0, "states_at_fermi_level_per_eV_per_atom": 0.45, "unenhanced_sommerfeld_coefficient_mJ_per_K2_per_mol_of_atoms": 1.06, "density_g_per_cm3": 5.99, "volume_Å3_per_atom": 12.01, "magnetic_order": "none", "dimensions_of_bonding": 3, "is_polar": false, "nearest_neighbours_Å": {"Ti–N": 2.06, "Cu–Cu": 2.45}, "neighbours": {"Ti1": "2 N at 2.07 Å (91° apart), 6 Cu (2 at 2.71 and 4 at 2.73 Å) and 7 Ti (1 at 2.88, 2 at 2.96 and 4 at 3.05 Å)", "Ti2": "4 N (2 at 2.06 and 2 at 2.09 Å), 1 Cu at 2.65 Å and 11 Ti at 2.82 to 3.05 Å", "Cu": "4 Cu (2 at 2.45 and 2 at 2.96 Å) and 7 Ti (1 at 2.65, 2 at 2.71 and 4 at 2.73 Å)", "N": "6 Ti (2 at 2.06, 2 at 2.07 and 2 at 2.09 Å) [NTi₆ octahedron, angles 86 to 94°]"}, "lowest_mixture_of_other_formulas": [{"formula": "Ti4CuN2", "space_group": "Cmcm", "share_of_atoms": 0.713, "formation_energy_eV_per_atom": -1.253, "structure_is_from": "Alexandria"}, {"formula": "TiCu4", "space_group": "Pnma", "share_of_atoms": 0.185, "formation_energy_eV_per_atom": -0.091, "structure_is_from": "the Materials Project"}, {"formula": "Ti6N5", "space_group": "C2/m", "share_of_atoms": 0.102, "formation_energy_eV_per_atom": -1.854, "structure_is_from": "Alexandria"}], "energy_above_that_mixture_meV_per_atom": 5}, "notes_on_the_results": {"notes": ["Through its 2 N, Ti1 shares an edge with 1 Ti, and corners with 8 Ti (Ti–N–Ti 91 to 180°). Through its 4 N, Ti2 shares edges with 5 Ti, and corners with 10 Ti (Ti–N–Ti 92 to 180°). That count leaves out Cu.", "The relaxed crystal is itself among the listed phases, one from Alexandria.", "No lower state came from starting with parallel spins."]}, "run_times": {"relaxation_and_ground_state": ["The learned potential PET-MAD, first guess at the structure, which DFT may not use (8 atoms): 15 s on 4 vCPUs (AMD EPYC).", "r²SCAN single point, 5 runs (8 atoms): from 6 s (120 k-points, spin-polarised) to 16 s (960 k-points) on 4 vCPUs, summing to 48 s.", "r²SCAN relaxation, 2 runs (8 atoms): 12 s (400 k-points, 6 steps) and 34 s (960 k-points, 5 steps) on 4 vCPUs.", "r²SCAN single point with band energies (8 atoms, 450 k-points, bands at 374 k-points): 15 s on 4 vCPUs (AMD EPYC 9R45).", "Together these used 8.3 vCPU-minutes."]}}